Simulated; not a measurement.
{"formula": "Pt5Cu", "space_group": "C2/m", "property": "optical response and colour of a metal", "method": {"name": "r²SCAN", "program": "dft", "known_error": "In our tests on 21 metals, its reflectance near 633 nm missed the measured one by 4 percentage points in the median, but by 19 to 28 in copper, TiN and AuAl₂, and in an earlier test by 38 in VN."}, "notes": ["The spectrum is that of independent particles, without local fields or spin–orbit coupling. The free electrons' damping isn't calculated, but taken as 0.1 eV. The transitions between bands are smeared by 0.1 eV, and their lifetimes, which would smooth peaks and dips, are left out.", "A reflectance is a flat surface's at normal incidence, and the colour is that of its mirror reflection in daylight. They and ε are means over polarisations. The film is free-standing and has that mean ε, and the sunlight is AM1.5G. The sphere is far smaller than the wavelength, and a value for a range is a mean over photon energy.", "The lowest plasmon is taken as the first energy at which ε₁ rises through zero with an ε₂ under 2, or under 5 if that zero is sharp."], "caution": "The crystal's structure or ground state is in some doubt; see the notes after the results.", "structure": {"cell": {"a": 12.004, "b": 2.754, "c": 5.492, "beta": 103.05}, "sites": [["Pt", "2a", 0, 0, 0], ["Pt", "4i", 0.3345, 0, 0.6654], ["Pt", "4i", 0.3392, 0, 0.174], ["Cu", "2c", 0, 0, 0.5]], "relaxed_in": "r²SCAN", "starting_structure": "a calculated one from the Alexandria database"}, "values": {"unscreened_plasma_energy_of_free_electrons_eV": 6.22, "least_unscreened_plasma_energy_over_polarisations_eV": 4.69, "polarisation_of_plasmon_and_onset": "in the direction in which the crystal conducts best", "lowest_plasmon_eV": null, "interband_onset_eV": null, "reflectance_percent": {"450 nm": 70, "550 nm": 74, "633 nm": 77, "650 nm": 77}, "permittivity_at_633_nm": {"ε1": -22, "ε2": 20}, "interband_ε2": {"0.5 eV": 171, "0.75 eV": 117, "1 eV": 61, "1.25 eV": 37, "1.5 eV": 29, "2 eV": 19, "3 eV": 10, "5 eV": 4.8}, "plasmonic_quality_−ε1/ε2_at_633_nm": 1.1, "colour_CIELAB": {"L*": 89, "a*": 1, "b*": 4, "C*": 4}, "sunlight_absorbed_by_an_opaque_piece_percent": 21, "daylight_through_a_10_nm_film_percent": 19, "width_of_hyperbolic_range_eV": 0.0, "absorption_of_a_small_sphere_in_water_um2_per_um3": {"400 to 700 nm": 13, "700 to 1350 nm": 2.0}, "mean_interband_ε2_from_800_to_2500_nm": 76}, "ground_state": {"method": "r²SCAN", "program": "dft", "energy_above_hull_meV_per_atom": 23, "magnetic_order": "none"}, "notes_on_the_results": {"notes": ["The free electrons' plasma energy is 6.22 eV (7.1 along b, 6.7 at 30° from c and 4.7 at 17° from a). The plasmon is given for light polarised in the direction in which the crystal conducts best. That polarisation's ε₁ first rises through zero at 6.15 eV, but with an ε₂ of 3.6 that is too damped to count as a plasmon. With such a loss a zero counts only if its width is under a fifth of its energy, and this one's width is 3.31 eV. That polarisation has no plasmon up to 24 eV.", "For light polarised in the direction in which the crystal conducts best, the ε₂ of the transitions between bands is already over 1 at 0.3 eV, the lowest energy that is looked at, so no onset is given.", "At 633 nm, depending on the polarisation, the reflectance runs from 75 to 78%, a contrast of 3 points.", "The absorption of a small sphere of it in water has no strong, clear peak between 0.5 and 5 eV, but rises to 105 μm² per μm³ by 5 eV. The sphere's plasmon needs ε₁ near −3.5 and a small ε₂.", "The remaining notes are on the crystal's structure and ground state.", "Another structure of this formula, one from Alexandria in space group Cmmm, lies 17 meV per atom below the crystal."]}, "run_times": {"this_property": ["r²SCAN single point with independent-particle optics (6 atoms, 756 k-points, 378-point k-mesh for the optics, 110 bands, k·p interpolation between the k-points): 2.3 min on 4 vCPUs (AMD EPYC)."]}}